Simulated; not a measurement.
{"formula": "SrCu4P3", "space_group": "P4/mmm", "property": "relaxed structure and formation energy", "method": {"name": "r²SCAN", "program": "dft", "known_error": "On compounds other than oxides and halides in our tests, it missed measured formation enthalpies by 0.06 eV per atom and volumes by 1.6% on average. Its competing phases and elements may have used any of our builds. Put on one zero, their energies agreed within 0.13 meV per atom in nine of ten, but about one magnetic run in fifty ended in another state."}, "notes": ["A learned potential took the relaxation's first steps, and DFT finished it. No distortion of lower symmetry was looked for, except any that an order of spins or orbitals brings, so the crystal may be unstable against one.", "The hull is built from a list of measured and predicted phases of these elements, in the same method. Most of those were relaxed by a learned potential and then loosely by DFT, which in a few left the potential's cell as it was.", "In our tests the cohesive energies of 22 transition metals missed by 0.4 eV per atom on average, and a compound carries its elements' errors in proportion.", "The states at the Fermi level are averaged over about 0.1 eV.", "A label such as P1 counts that element's sites, in the structure's order.", "The formation energy is relative to fcc Sr (ferromagnetic in r²SCAN, unlike the real metal; the moments lower that metal by about 8 meV per Sr atom), fcc Cu and black P (measured enthalpies usually start from red P or else from white P, which lies higher).", "Our list of phases has no other structure of this formula, so none was compared."], "structure": {"cell": {"a": 4.068, "c": 7.412}, "sites": [["Sr", "1a", 0, 0, 0], ["Cu", "4i", 0, 0.5, 0.3276], ["P", "1b", 0, 0, 0.5], ["P", "2h", 0.5, 0.5, 0.1552]], "relaxed_in": "r²SCAN", "before_relaxation": {"source": "a calculated one from the Alexandria database", "space_group": "P4/mmm", "cell": {"a": 4.088, "c": 7.479}, "sites": [["Sr", "1a", 0, 0, 0], ["Cu", "4i", 0, 0.5, 0.3268], ["P", "1b", 0, 0, 0.5], ["P", "2h", 0.5, 0.5, 0.154]]}}, "values": {"formation_energy_eV_per_atom": -0.455, "energy_above_hull_meV_per_atom": 9, "cohesive_energy_eV_per_atom": 3.9, "band_gap_eV": 0.0, "states_at_fermi_level_per_eV_per_atom": 0.28, "unenhanced_sommerfeld_coefficient_mJ_per_K2_per_mol_of_atoms": 0.66, "density_g_per_cm3": 5.88, "volume_Å3_per_atom": 15.33, "magnetic_order": "none", "dimensions_of_bonding": 3, "is_polar": false, "nearest_neighbours_Å": {"P–P": 2.3, "Cu–P": 2.4, "Sr–P": 3.1}, "neighbours": {"Sr": "8 P at 3.10 Å [2 more P at 3.71 Å]", "Cu": "4 P at 2.40 Å and 5 Cu (1 at 2.56 and 4 at 2.88 Å) [CuP₄ tetrahedron, angles 106 to 116°]", "P1": "8 Cu at 2.40 Å", "P2": "1 P at 2.30 Å, 4 Cu at 2.40 Å and 4 Sr at 3.10 Å"}, "shortest_distances_of_other_pairs_Å": {"Sr–Cu": 3.17}, "lowest_mixture_of_other_formulas": [{"formula": "SrCu5P3", "space_group": "Cmcm", "share_of_atoms": 0.779, "formation_energy_eV_per_atom": -0.421, "structure_is_from": "Alexandria"}, {"formula": "SrCu2P4", "space_group": "Fddd", "share_of_atoms": 0.135, "formation_energy_eV_per_atom": -0.544, "structure_is_by_analogy": true}, {"formula": "Sr2Cu3P4", "space_group": "Ibam", "share_of_atoms": 0.086, "formation_energy_eV_per_atom": -0.734, "structure_is_by_analogy": true}], "energy_above_that_mixture_meV_per_atom": 9}, "notes_on_the_results": {"notes": ["Through its 8 P, Sr shares faces with 4 Sr, edges with 4 Sr and 8 Cu, and corners with 16 Cu. Through its 4 P, Cu shares edges with 2 Sr and 5 Cu, and corners with 4 Sr and 10 Cu (Cu–P–Cu 106 to 180°).", "The relaxed crystal is itself among the listed phases, one from Alexandria.", "No lower state came from starting with parallel spins."]}, "run_times": {"relaxation_and_ground_state": ["The learned potential PET-MAD, first guess at the structure, which DFT may not use (8 atoms): 14 s on 4 vCPUs (AMD EPYC).", "r²SCAN single point, 5 runs (8 atoms): from 8 s (294 k-points, light settings) to 13 s (294 k-points, spin-polarised, light settings) on 4 vCPUs (AMD EPYC), summing to 55 s.", "r²SCAN relaxation (8 atoms, 294 k-points, 5 steps): 12 s on 4 vCPUs (AMD EPYC).", "r²SCAN single point with band energies (8 atoms, 384 k-points, bands at 160 k-points): 18 s on 4 vCPUs (AMD EPYC).", "Together these used 6.6 vCPU-minutes."]}}